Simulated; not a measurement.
{"formula": "LaMgCrSnO6", "space_group": "Pc", "property": "Mössbauer parameters", "of": {"nucleus": "119Sn"}, "method": {"name": "r²SCAN", "program": "dft", "known_error": "In our tests its isomer shifts missed 27 measured ones by 0.12 mm/s on average, and its splittings were typically a quarter off, and too large for tin(II)."}, "notes": ["The parameters are for atoms at rest. Velocities are for the γ ray of 23.87 keV. They are calculated without the U, on the structure and in the magnetic order that r²SCAN+U gave. The splitting has the sign of eQVzz, for the excited level's tabulated quadrupole moment Q of −132 mb (Stone, IAEA, INDC(NDS)-0833, 2021).", "The hyperfine field rests on the calculated magnetic order, leaves out its orbital and dipolar parts, and isn't given as a value. At Sb in Pd₂MnSb it was 15% too large (Phys. Rev. C 13, OSTI 7362589).", "The isomer shift is against CaSnO₃ or SnO₂, from the density at the nucleus by a straight line that is fitted to the measured shifts of 27 sites. How well it ranks similar crystals hasn't been tested.", "Spin–orbit coupling is left out, which can move the gradients at and beside Sn. In our tests it moved some heavy elements' by next to nothing, and Bi's in Bi₂Se₃ by over half.", "The gradients are those of the magnetic state, whose order, uneven filling of the orbitals or slight distortion can give a site a gradient or an asymmetry that the structure's symmetry forbids.", "The remaining notes are on the crystal's structure and ground state.", "In our tests on oxides, the gap in r²SCAN with a U missed measured ones by 0.5 eV on average, and was about as often too wide as too narrow.", "r²SCAN+U can choose the wrong magnetic order, or give one to a crystal that really has none."], "caution": "The crystal's structure or ground state is in some doubt; see the notes after the results.", "values": {"sites": {"Sn": {"isomer_shift_mm_per_s": 0.16, "quadrupole_splitting_mm_per_s": -0.23, "Vzz_1e21_V_per_m2": 2.69, "asymmetry": 0.42, "Vzz_axis": "at 81° to its shortest bond (to O)", "contact_hyperfine_field_T": null}}}, "structure": {"cell": {"a": 5.387, "b": 5.569, "c": 9.408, "beta": 124.41}, "sites": [["La", "2a", 0, 0.2139, 0], ["Mg", "2a", 0.4596, 0.3095, 0.5002], ["Cr", "2a", 0.2392, 0.2512, 0.7489], ["Sn", "2a", 0.7409, 0.2491, 0.2526], ["O", "2a", 0.0301, 0.4744, 0.8101], ["O", "2a", 0.1163, 0.0524, 0.3125], ["O", "2a", 0.3989, 0.4826, 0.187], ["O", "2a", 0.4849, 0.0584, 0.6874], ["O", "2a", 0.5736, 0.3038, 0.9952], ["O", "2a", 0.8531, 0.2242, 0.5032]], "relaxed_in": "r²SCAN+U (U = 1 eV on Cr)", "starting_structure": "a calculated one from the Alexandria database"}, "ground_state": {"method": "r²SCAN+U", "program": "dft", "energy_above_hull_meV_per_atom": 136, "magnetic_order": "ferromagnetic", "kind_of_order_is_decided_in_this_method": false}, "notes_on_the_results": {"notes": ["At Sn the calculation gives a contact hyperfine field of +17.4 T, counted as positive along the crystal's net spin moment.", "By Löwdin's projections, Sn's valence shell holds 0.81 s and 1.57 p electrons, of which the p orbital along the axis of Vzz holds 0.51 electrons, and the two across it 0.53 each on average. These counts move charge from anions to cations, so they compare only between sites with like neighbours, and to about 0.03 electron. In our tests an imbalance of under 0.2 electron followed the gradient poorly. In a few test crystals an s electron was worth about +3.6 mm/s of shift, and a p electron −0.4.", "The remaining notes are on the crystal's structure and ground state.", "The magnetic order is undecided, since the lowest states are too close to rank with confidence.", "The gap depends on the order: in r²SCAN+U and on the same k-points, another state, with opposed spins and no net moment, has a gap that is 0.26 eV wider."]}, "run_times": {"this_property": ["r²SCAN single point (20 atoms, 36 k-points, spin-polarised): 20 s on 4 vCPUs (AMD EPYC).", "r²SCAN single point (20 atoms, 168 k-points, spin-polarised): 23 s on 16 vCPUs (AMD EPYC).", "r²SCAN single point with electric field gradients (20 atoms, 168 k-points, spin-polarised): 49 s on 16 vCPUs (AMD EPYC).", "r²SCAN single point (20 atoms, 168 k-points, spin-polarised): 54 s on 16 vCPUs (AMD EPYC).", "Together these used 35 vCPU-minutes."]}}